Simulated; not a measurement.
{"formula": "Ti2SbSe6", "space_group": "C2/m", "property": "Bader charges", "method": {"name": "r²SCAN+rVV10, with Bader's analysis of the density", "program": "our DFT code", "known_error": "In our tests on over 100 crystals, our DFT code's and VASP's mean charges of an element differed by 0.01 e in the median, and by about 0.3 e at most, in perchlorates, where our DFT code's match a calculation with all the electrons."}, "notes": ["Sites are numbered by element in the order of the structure's list, and are given only where an element's atoms differ by 0.05 e or more.", "A Bader charge is not an oxidation state: in a salt it's usually smaller, and in an alloy it also counts how the atoms share the space.", "Our own script averages the atoms' charges, and gives any maximum of the density on a bond between two like atoms of a non-metal or metalloid to those atoms.", "Electrons between the atoms, as in an electride, count as an atom's unless the density has a maximum there.", "The values leave out spin–orbit coupling."], "structure": {"cell": {"a": 16.59, "b": 3.631, "c": 7.496, "beta": 104.73}, "sites": [["Ti", "4i", 0.326, 0, 0.6539], ["Sb", "2a", 0, 0, 0], ["Se", "4i", 0.1699, 0, 0.1014], ["Se", "4i", 0.17, 0, 0.5882], ["Se", "4i", 0.4891, 0, 0.7265]], "relaxed_in": "r²SCAN+rVV10", "starting_structure": "a calculated one from the Alexandria database"}, "values": {"mean_charges_e": {"Ti": 1.72, "Sb": 1.17, "Se": -0.77}, "charges_of_unlike_sites_e": {"Se1": -0.77, "Se2": -0.89, "Se3": -0.64}, "mean_basin_volumes_Å3": {"Ti": 9.7, "Sb": 18.6, "Se": 30.1}}, "ground_state": {"method": "r²SCAN+rVV10", "program": "our DFT code", "energy_above_hull_meV_per_atom": 35, "magnetic_order": "none"}, "run_times": {"this_property": ["Our DFT code, r²SCAN+rVV10 single point with Bader charges (9 atoms, 450 k-points): 22 s on 16 vCPUs (AMD EPYC)."]}}